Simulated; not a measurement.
{"formula": "Ca2VO4Cl", "space_group": "Pbcm", "property": "point defect", "of": {"defect": "Si on V's site"}, "method": {"name": "r²SCAN supercell at one k-point, searched from several starting structures in PBEsol, relaxed in VASP, given its energies by single points in our DFT code, corrected for its size, and set against HSE06's band edges", "program": "VASP 6.6.1 for the supercells' structures, with our DFT code for their energies, our DFT code for the band edges and the permittivity, and pydefect 0.10.1 for the correction", "known_error": "Twenty-four acceptors' levels were 0.26 eV from measured ones on average, and mostly too deep, and localised holes were up to 0.8 eV too deep; formation energies were 0.5 eV off for Schottky and Frenkel pairs, nearly all in halides, and a like calculation of neutral oxygen vacancies was 0.8 eV off. All those tests but the oxygen vacancies' had VASP's energies for the supercells, and not our DFT code's. The cells weren't relaxed again in our DFT code, which would usually change the energies only slightly. A capture's relaxation and emission peak are more sensitive to that."}, "notes": ["Charges from +1 to −1 were calculated, in a supercell of 64 atoms whose images lie 9.5 Å apart. There, at one mean-value k-point, away from Γ, VASP relaxed nine defect structures with PBEsol, and then, with r²SCAN, the best at each charge that the defect held. A relaxation stops, often at its first step in the second functional, once it is predicted to gain under 4 meV more in the first or 8 meV in the second, and that gain is counted. One that runs out of steps may have up to 50 meV left. The size correction (after Kumagai and Oba) uses a static permittivity of 8.7 to 11.1 by axis.", "Only the nearest neighbours are listed, so longer bonds may be left out. In such a compound of V, HSE06's gap may be too wide as well as too narrow, and the levels' depths err with it. The edges' error also passes into the formation energies of charged states, and of those with a shallow or localised carrier.", "The remaining notes are on the crystal's structure and ground state.", "In our tests on thirteen oxides of pentavalent V, the gap in r²SCAN was from 13% narrower than the measured one to 30% wider, and more often wider."], "caution": "Some of these results are doubtful; see the notes after them.", "structure": {"cell": {"a": 6.291, "b": 7.13, "c": 11.036}, "sites": [["Ca", "4c", 0.1207, 0.25, 0], ["Ca", "4d", 0.3603, 0.528, 0.25], ["V", "4c", 0.6258, 0.25, 0], ["O", "8e", 0.2107, 0.5651, 0.0286], ["O", "8e", 0.464, 0.231, 0.624], ["Cl", "4d", 0.0146, 0.808, 0.25]], "relaxed_in": "r²SCAN", "starting_structure": "a measured one from the Crystallography Open Database"}, "values": {"host_band_gap_eV": 4.93, "stable_charges": [0, -1], "further_charges_may_be_stable": true, "transition_levels": [{"charges": "0/-1", "above_valence_band_eV": 1.61, "below_conduction_band_eV": 3.33, "kind": "hole localised at the defect"}], "formation_energy_with_fermi_level_at_valence_band_top_eV": {"0": 0.94, "-1": 2.55}, "formation_energy_with_fermi_level_in_mid_gap_eV": 0.08, "growth_for_these_energies": {"favours_the_defect": "most", "chemical_potentials_from_elements_at_0_K_eV": {"Si": -7.2, "V": -7.27}, "in_equilibrium_with": ["O₂ gas at 1000 K and 1 bar", "solid CaSiO₃ from the Materials Project", "solid Ca₃SiO₄Cl₂ from the Materials Project"]}, "unpaired_electrons": {"0": 1, "-1": 0}, "capture_of_a_carrier": {"charge_before": 0, "captures": "electron", "zero_phonon_line_eV": 3.33, "relaxation_energy_eV": 1.34, "mean_phonon_energy_meV": 59, "huang_rhys_factor": 22.6, "classical_barrier_to_nonradiative_capture_eV": 0.73, "emission_peak_if_radiative_eV": 1.98, "emission_width_at_300_K_eV": 0.74}}, "ground_state": {"method": "r²SCAN", "program": "our DFT code", "energy_above_hull_meV_per_atom": 0, "magnetic_order": "none"}, "notes_on_the_results": {"notes": ["Aligned by the mean electrostatic potential, HSE06's valence-band top lies 0.56 eV below r²SCAN's, and its conduction-band bottom 0.55 eV above r²SCAN's, whose gap is 3.82 eV with the supercell's settings. Unless it is said below, a deep level stays put while those edges move, so its depth changes by that edge's shift.", "The formation energies and levels are from single points in our DFT code with r²SCAN, at the same k-point, on the structures that VASP relaxed: the perfect cell's and the defect's at charges of +1, 0 and −1, and also as the trapped hole distorts it. The elements' energies are our DFT code's too, as the chemical potentials are. The structures, the spins, the orbitals that decide which states count and the relaxation that follows a capture are VASP's. So are r²SCAN's own gap and band edges above, and the energy by which the perfect crystal traps a carrier, which therefore compares only roughly with the energies here.", "At the level (0/−1) the hole is localised on a pair of O that were 2.62 Å apart. Its energy is taken from the orbital that it empties, in the distorted cell with that orbital filled, since r²SCAN would spread it out, and moves with the valence-band top from r²SCAN to HSE06. It isn't known whether the defect can turn positive, since no starting structure put a second hole into the first one's distortion.", "At a charge of −1, it has 4 O at 1.64 Å, where V had 4 O at 1.71 Å. At a charge of 0 the defect has the localised hole. It is shared by two O, which close from 2.62 to 2.41 Å and hold 44% of its orbital each.", "At a charge of 0 the defect can capture an electron from the conduction-band bottom, which frees 3.33 eV. The atoms then move, by 2.4 amu^½ Å in mass-weighted distance, and give 1.34 eV to phonons, so the emission peaks at 1.98 eV. Of that relaxation, 0.43 eV is the correction for the cell's size, mostly for the ions' polarisation beyond it. The motion and its forces are only those within the cell. By the forces that set off that motion, the phonons' mean energy is 59 meV, and so the Huang–Rhys factor is 23. That makes the band 0.66 eV wide at half its height in the cold, and 0.74 eV at 300 K. The two states' parabolas cross 0.73 eV up, which is the classical barrier to capture without light. Any error in HSE06's gap passes into these energies. Stiff modes rule the phonons' mean energy, so the Huang–Rhys factor is a lower bound. The electron is taken from its band's edge, though by this method it first traps itself in this crystal, by 1.01 eV, which would lower the zero-phonon line by as much. In our tests in GaN, this method's emission peaks were 0.15 to 0.9 eV too low.", "By this method a hole also traps itself in the perfect crystal, by 0.81 eV, so no more than the rest of its depth binds it to the defect.", "With the Fermi level at the valence-band top, the formation energy is 2.08 eV at a charge of +1. By these runs that charge is never stable, and in a larger cell the defect may not keep it.", "Cl₂ and O₂ are taken as no richer than at 1000 K and 1 bar, and all else is at 0 K. With the Fermi level less than 2.38 eV below the conduction-band bottom its energy is below zero, so it would form until it had pushed the Fermi level back."]}, "run_times": {"this_property": ["Our DFT code, r²SCAN single point (32 atoms, 24 k-points): 44 s on 4 vCPUs (Intel Xeon).", "Our DFT code, HSE06 single point with band energies (32 atoms, 12 k-points, bands at 1 k-point): 3.4 min on 16 vCPUs (Intel Xeon).", "Our DFT code, r²SCAN single point with band energies (32 atoms, 54 k-points, bands at 4 k-points): 11 s on 16 vCPUs (Intel Xeon).", "Our DFT code, r²SCAN DFPT Γ-point phonons, permittivity and Born charges with their ground state (32 atoms, 24 k-points, further k-points of its own for the field's response): 2.1 min on 16 vCPUs (Intel Xeon).", "pydefect, finite-size charge corrections, 16 runs: 2 to 4 s each on 4 vCPUs, summing to 47 s.", "Our DFT code, r²SCAN single point, 5 runs (64 atoms, 1 k-point): from 42 s (charged cell) to 77 s (spin-polarised) on 4 vCPUs (Intel Xeon), summing to 4.3 min.", "Our DFT code, r²SCAN single point with band energies (32 atoms, 54 k-points, bands at 12 k-points): 79 s on 4 vCPUs (Intel Xeon).", "Its runs, timed or not, include those on the perfect crystal, and any on an element, but not those behind its hull of competing phases."]}}